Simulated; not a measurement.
{"formula": "Rb3Ca(PO4)2", "space_group": "C2/m", "property": "magnetic ordering temperature, exchange couplings and magnons", "method": {"name": "r²SCAN fit to collinear orders' energies, with a classical Monte Carlo", "program": "The DFT code and UppASD 6.0.2", "known_error": "Our tests had too few crystals with such spins to give its error."}, "notes": ["These values belong to the calculated collinear order, which may well not be the real one, and another order would have others.", "The Curie–Weiss temperature is much rougher than an ordering temperature, and can have the wrong sign where couplings compete.", "With the same couplings, quantum spins S would have mean-field and Curie–Weiss temperatures (S + 1)/S times as large as these classical ones.", "An element's sites are numbered as they come in the structure.", "The remaining notes are on the crystal's structure and ground state.", "By the formula's charges, its anions' p bands have holes, which r²SCAN tends to spread too far. A real crystal would probably trap those, on single anions or between two, and so have a wider gap.", "r²SCAN can choose the wrong magnetic order, or give one to a crystal that really has none."], "caution": "Some of these results are doubtful; see the notes after them.", "structure": {"cell": {"a": 10.16, "b": 5.801, "c": 7.691, "beta": 95.05}, "sites": [["Rb", "2a", 0, 0, 0], ["Rb", "4i", 0.3264, 0, 0.2947], ["Ca", "2c", 0, 0, 0.5], ["P", "4i", 0.3472, 0, 0.74], ["O", "4i", 0.1966, 0, 0.6899], ["O", "4i", 0.3642, 0, 0.9424], ["O", "8j", 0.0895, 0.2823, 0.3308]], "relaxed_in": "r²SCAN", "starting_structure": "a calculated one from the Alexandria database"}, "values": {"curie_temperature_K": null}, "ground_state": {"method": "r²SCAN", "program": "dft", "energy_above_hull_meV_per_atom": 30, "magnetic_order": "ferromagnetic", "kind_of_order_is_decided_in_this_method": false}, "notes_on_the_results": {"notes": ["None of the figures below is given as a value, since its spins lie on molecules or small clusters, whose atoms turn together, and the model takes each atom for a spin of its own.", "No d or f shell in it has a moment of over 0.25 μB, so the model takes the atoms with the largest moments for its spins. Such moments needn't act as rigid spins, so its temperatures may be far off.", "The couplings are from the energies of collinear orders, with the relaxed crystal held. 12 runs were made, in cells of up to 56 atoms, of which 1 is left out, for moments that changed their sizes or directions. The k-meshes have 24 to 45 points.", "They are fitted to E = −Σ J e·e over pairs of unit vectors, so a positive J favours parallel spins. There are 6 couplings, out to 7.6 Å, which take in those of longer bonds. Of the couplings, 5 are too small to tell from none, and taken as none. The fit misses the energies by 2.9 meV per spin, where those energies span 96 meV per spin. So large a misfit could hide weak couplings that matter, so the results are rough. The spins are O2 0.5 μB, by the orders' net moments.", "The chief couplings in meV, each with the first atom's number of such neighbours: O2–O2 +88.3 (1 at 2.82 Å).", "All of one atom's couplings add up to: O2 +88.3 meV.", "In the model this order is stable against every small turn, so no spiral, canting or other order lies lower.", "In a classical Monte Carlo (UppASD) it is disordered even at a twenty-fifth of the 342 K of mean field, so no ordering temperature or magnons are given. Its couplings of over a twentieth of the strongest join the spins only into small groups. The Curie–Weiss temperature is +342 K for these classical spins.", "The remaining notes are on the crystal's structure and ground state.", "The crystal's relaxation began in space group P-3m1 with 14 atoms in the primitive cell, and didn't keep that symmetry.", "The magnetic order is undecided, since the lowest states are too close to rank with confidence.", "The gap depends on the order: in r²SCAN and on the same k-points, another state, with opposed spins and no net moment, has a gap that is 0.12 eV wider."]}, "run_times": {"this_property": ["r²SCAN single point, 12 runs (spin-polarised): from 11 s (28 atoms, 45 k-points) to 87 s (56 atoms, 36 k-points) on 16 vCPUs (Intel Xeon), summing to 8.1 min.", "UppASD, classical Heisenberg Monte Carlo temperature scan with the model's ground state and spin waves (4 spins and 2 couplings per cell, supercells of some thousands of spins): 4 s on 16 vCPUs (Intel Xeon).", "Together these used 2.2 vCPU-hours."]}}